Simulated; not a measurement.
{"material": "amorphous SiO₂/largely crystalline HfO₂ with an oxide layer of 75% V and 25% Ca", "family": "dipole layers between amorphous silica and largely crystalline hafnia", "design": {"dopant": "Ca", "codopant": "V", "share": 75}, "added_cations_1e14_per_cm2": {"Ca": 1.81, "V": 5.44}, "method": "Learned potentials made this structure. NEP89 quenched the two films, and PET-MAD relaxed them, and then, with every mass set to 25 u, melted the middle of the stack at 5000 K, held it at 3200 K for 4.5 ps, cooled it to 1400 K in 9 ps and then to 100 K, and relaxed it. r²SCAN at 500 eV (PAW, Γ point, dipole correction) then relaxed it for up to 12 steps, towards 0.12 eV/Å. Atoms tagged 0 stayed where the potentials put them, and those tagged 2 moved as one body. The undoped stacks' and crystalline oxides' values were calculated beforehand in the DFT code, with the same PAW files. A threshold shift is the vacuum step of a blank, which is the same stack with a layer of HfO₂, less this stack's.", "check_against_measurements": "This method missed its check: for six elements, differences between mean shifts were 0.32 V off, where 0.25 was allowed and predicting no change gives 0.44. That supports a large change's direction, and not its size. The other quantities are unchecked. No measured shift was compared for Ca. No measured shift was compared for V.", "limits": "There is no silicon channel, gate metal or fixed charge, and the layer was put at the interface by hand. The potentials have no explicit long-range electrostatics. PET-MAD's energies favour large dipoles more than r²SCAN's do, so it probably exaggerates differences between layers. The slab's free faces can set its gap. The melt's height is fixed by an assumed volume for each oxide, which the added thickness mostly repeats.", "note": "This is one small glass. Its step scatters from glass to glass by 0.6 to 1.2 V, depending on the layer, so only the mean of many is a prediction. A state's shares are as the DFT code divides it among the atoms, and another division would give other shares.", "zero_of_the_shifts": "The blank only adds HfO₂ to HfO₂, which should shift nothing, yet its vacuum step lies 0.26 ± 0.05 V from that of the stack with no layer, for an unknown cause. So the zero of these shifts is unsure by about that much, and those from the blank were mostly more negative than the measured ones.", "threshold_shift_of_all_cells_V": {"mean": -0.392, "standard_error": 0.072, "cells": 125, "mean_from_the_stack_with_no_layer": -0.116}, "r2SCAN": {"vacuum_step_hafnia_less_silica_eV": -1.129, "slab_gap_eV": 1.344, "highest_filled_state_shares": {"O": 0.92, "Si": 0.0, "Hf": 0.06, "V": 0.01, "Ca": 0.01}, "lowest_empty_state_shares": {"O": 0.26, "Si": 0.01, "Hf": 0.01, "V": 0.72, "Ca": 0.0}, "threshold_shift_V": -0.662, "largest_force_left_eV_per_angstrom": 0.804, "dopants": {"Ca": {"effective_coordination_number": 4.93, "oxygen_bond_angstrom": 2.391, "share_of_its_oxygens_on_Si": 0.62, "share_of_its_oxygens_on_Hf": 0.38}, "V": {"effective_coordination_number": 4.09, "oxygen_bond_angstrom": 1.746, "share_of_its_oxygens_on_Si": 0.23, "share_of_its_oxygens_on_Hf": 0.73}}, "Si_O_Si_bridges": 43, "oxygens_on_one_Si": 10, "O_O_bonds": 0}, "structure_from_the_learned_potentials": {"cell_angstrom": [10.5, 10.5, 30.0], "elements": "O O Si O Si O Si O O O O Si O Si O O Si O O O O O O Si O O O O Si O O O Si Si Si O O Si O O Si O Si O O Si Si O O Si O Si Si O Si Si O O O O O O O O O O O Si O O Si Si Hf O O Hf O Hf Hf O O O O O O Hf O Hf O O O O O Hf Hf O Hf Hf O O Hf Hf O O Hf Hf Hf O O Hf O Hf O O O O O O Hf Hf O O O Hf O Hf O O O O O O O O O O O O Hf O O O Hf Hf V O O Ca O O O O O V O O O O O V O O O O V V Ca V O", "tags": "1110001100010010101011111100111101111010010011000101000010111001101101012222221122122222112122221221112112112121112222121212112111211111211211211111111111111111111111111", "positions_angstrom": [[7.29, 2.694, 10.682], [0.946, 4.648, 9.001], [2.229, 6.731, 10.971], [10.055, 2.446, 9.219], [4.059, 4.326, 6.269], [10.076, 6.903, 8.061], [4.829, 7.912, 11.404], [8.445, 5.685, 15.532], [9.13, 8.247, 6.182], [6.52, 6.773, 8.024], [8.006, 0.011, 6.114], [6.038, 1.686, 11.01], [5.602, 4.932, 6.203], [1.937, 6.441, 5.961], [1.159, 7.455, 10.014], [5.473, 0.71, 6.851], [6.311, 5.486, 12.374], [7.048, 4.171, 8.256], [2.849, 0.614, 10.752], [9.766, 10.467, 7.967], [9.078, 0.274, 10.41], [6.552, 0.194, 10.689], [4.941, 2.049, 9.916], [3.359, 1.665, 9.71], [3.102, 5.691, 10.094], [5.211, 6.644, 12.286], [3.003, 5.303, 5.423], [2.064, 6.485, 7.586], [4.798, 1.507, 14.063], [6.718, 7.521, 16.479], [1.528, 6.017, 12.23], [5.726, 4.55, 13.563], [3.913, 1.186, 6.695], [7.896, 9.839, 11.0], [7.396, 4.115, 9.873], [6.64, 4.507, 16.824], [3.191, 7.944, 11.468], [9.46, 9.825, 6.477], [6.438, 5.038, 10.811], [7.665, 1.368, 8.309], [1.809, 9.397, 6.218], [7.876, 8.336, 10.275], [6.841, 5.403, 7.2], [6.835, 9.361, 8.227], [7.836, 9.689, 12.637], [10.338, 3.875, 9.906], [6.793, 7.977, 9.083], [0.389, 10.054, 5.693], [3.007, 0.001, 5.986], [2.198, 2.901, 14.924], [3.948, 2.685, 5.977], [2.596, 4.51, 9.08], [1.074, 7.456, 8.422], [0.328, 6.162, 5.656], [9.141, 1.09, 8.983], [9.542, 6.713, 6.534], [1.727, 3.802, 13.681], [3.537, 4.511, 7.75], [2.673, 3.125, 9.882], [7.773, 5.95, 12.857], [8.923, 4.665, 9.947], [3.166, 1.264, 8.141], [1.465, 8.93, 7.781], [4.902, 8.496, 19.513], [5.373, 7.905, 9.907], [2.218, 7.992, 5.456], [5.777, 9.847, 17.437], [8.848, 6.128, 14.04], [8.254, 5.712, 6.421], [0.314, 3.788, 11.461], [6.946, 0.243, 7.357], [0.771, 4.67, 12.729], [9.953, 8.767, 24.14], [2.949, 2.27, 22.571], [8.198, 4.674, 24.566], [8.202, 0.86, 23.051], [9.947, 2.272, 22.568], [4.7, 0.86, 23.054], [1.639, 8.097, 17.204], [7.389, 8.958, 19.998], [2.95, 7.517, 22.554], [1.201, 9.912, 24.572], [4.815, 0.892, 20.869], [8.204, 9.916, 24.572], [9.951, 4.99, 22.752], [6.452, 8.768, 24.144], [6.45, 10.244, 22.762], [1.203, 6.105, 23.034], [6.169, 6.397, 18.591], [8.199, 6.37, 20.834], [4.698, 9.915, 24.577], [8.738, 6.266, 18.038], [9.956, 7.518, 22.552], [2.952, 3.523, 24.152], [6.45, 3.526, 24.148], [8.199, 2.23, 24.523], [2.977, 2.739, 20.464], [9.949, 3.524, 24.15], [9.952, 10.244, 22.756], [4.786, 3.558, 20.447], [2.963, 7.384, 20.425], [4.952, 7.818, 17.514], [4.702, 2.228, 24.528], [6.179, 1.391, 18.649], [6.408, 7.21, 20.426], [1.201, 0.859, 23.05], [10.096, 2.871, 20.4], [5.507, 2.318, 15.257], [1.201, 7.469, 24.51], [1.238, 0.1, 19.359], [1.201, 4.668, 24.568], [10.123, 1.001, 16.697], [3.091, 6.778, 18.389], [1.277, 6.416, 20.882], [6.451, 4.991, 22.746], [8.204, 7.475, 24.505], [6.446, 2.27, 22.567], [2.953, 4.988, 22.754], [10.009, 6.317, 19.84], [8.202, 6.108, 23.032], [1.185, 8.169, 15.265], [4.702, 4.672, 24.568], [9.953, 10.339, 15.063], [2.951, 8.766, 24.142], [1.146, 1.224, 20.965], [4.58, 0.032, 19.058], [1.197, 2.225, 24.525], [4.645, 6.367, 20.961], [8.16, 0.905, 20.787], [0.918, 2.403, 15.833], [6.453, 7.521, 22.553], [0.415, 7.582, 18.624], [4.856, 10.417, 14.312], [8.475, 10.253, 17.779], [9.987, 9.585, 20.014], [1.359, 3.719, 20.841], [4.704, 7.474, 24.505], [0.841, 10.023, 17.414], [6.42, 2.47, 20.424], [2.951, 10.242, 22.758], [10.342, 1.674, 18.69], [7.159, 10.409, 15.354], [4.701, 6.107, 23.033], [5.254, 4.296, 15.441], [2.889, 5.222, 17.335], [2.539, 9.26, 19.977], [1.384, 5.727, 16.75], [9.939, 4.458, 16.875], [2.841, 4.081, 18.502], [3.151, 1.766, 14.178], [10.067, 5.106, 13.704], [2.943, 1.261, 18.928], [8.273, 1.917, 16.63], [6.36, 9.489, 13.68], [9.322, 7.672, 13.979], [5.443, 1.781, 12.566], [3.227, 3.821, 15.832], [8.129, 3.424, 20.441], [10.194, 4.508, 19.127], [8.485, 10.145, 19.633], [3.393, 9.067, 17.265], [0.785, 9.362, 12.886], [5.205, 9.226, 12.25], [4.349, 5.993, 16.411], [0.017, 8.921, 14.253], [7.099, 0.552, 16.887], [2.898, 10.089, 12.56], [7.343, 6.107, 17.141], [6.366, 8.03, 14.228]]}, "structure_after_r2SCAN": {"cell_angstrom": [10.5, 10.5, 30.0], "elements": "O O Si O Si O Si O O O O Si O Si O O Si O O O O O O Si O O O O Si O O O Si Si Si O O Si O O Si O Si O O Si Si O O Si O Si Si O Si Si O O O O O O O O O O O Si O O Si Si Hf O O Hf O Hf Hf O O O O O O Hf O Hf O O O O O Hf Hf O Hf Hf O O Hf Hf O O Hf Hf Hf O O Hf O Hf O O O O O O Hf Hf O O O Hf O Hf O O O O O O O O O O O O Hf O O O Hf Hf V O O Ca O O O O O V O O O O O V O O O O V V Ca V O", "tags": "1110001100010010101011111100111101111010010011000101000010111001101101012222221122122222112122221221112112112121112222121212112111211111211211211111111111111111111111111", "positions_angstrom": [[7.413, 2.707, 10.599], [1.033, 4.588, 8.996], [2.297, 6.759, 10.947], [10.055, 2.446, 9.219], [4.059, 4.326, 6.269], [10.076, 6.903, 8.061], [4.934, 7.88, 11.471], [8.268, 5.417, 15.131], [9.13, 8.247, 6.182], [6.52, 6.773, 8.024], [8.006, 0.011, 6.114], [6.205, 1.654, 10.929], [5.602, 4.932, 6.203], [1.937, 6.441, 5.961], [1.241, 7.499, 9.998], [5.473, 0.71, 6.851], [6.622, 5.557, 12.257], [7.048, 4.171, 8.256], [2.978, 0.575, 10.782], [9.766, 10.467, 7.967], [9.16, 0.25, 10.399], [6.691, 0.141, 10.709], [5.06, 1.948, 9.862], [3.457, 1.623, 9.718], [3.153, 5.682, 10.106], [5.431, 6.636, 12.339], [3.003, 5.303, 5.423], [2.064, 6.485, 7.586], [5.178, 1.561, 13.997], [7.631, 7.636, 16.32], [1.486, 6.102, 12.161], [6.31, 4.462, 13.387], [3.913, 1.186, 6.695], [8.021, 9.747, 10.965], [7.499, 4.133, 9.816], [7.158, 4.394, 17.004], [3.298, 7.884, 11.545], [9.46, 9.825, 6.477], [6.575, 5.115, 10.701], [7.665, 1.368, 8.309], [1.809, 9.397, 6.218], [7.965, 8.283, 10.185], [6.841, 5.403, 7.2], [6.835, 9.361, 8.227], [7.991, 9.405, 12.564], [10.398, 3.862, 9.89], [6.793, 7.977, 9.083], [0.389, 10.054, 5.693], [3.007, 0.001, 5.986], [2.75, 3.14, 14.693], [3.948, 2.685, 5.977], [2.671, 4.473, 9.113], [1.074, 7.456, 8.422], [0.328, 6.162, 5.656], [9.141, 1.09, 8.983], [9.542, 6.713, 6.534], [2.119, 3.92, 13.426], [3.537, 4.511, 7.75], [2.823, 3.108, 9.936], [8.112, 6.176, 12.549], [9.016, 4.695, 9.886], [3.166, 1.264, 8.141], [1.465, 8.93, 7.781], [5.609, 8.711, 18.998], [5.415, 7.905, 9.953], [2.218, 7.992, 5.456], [6.394, 10.048, 16.977], [9.037, 6.1, 13.873], [8.254, 5.712, 6.421], [0.379, 3.78, 11.449], [6.946, 0.243, 7.357], [0.945, 4.674, 12.66], [10.74, 9.013, 23.614], [3.736, 2.516, 22.045], [8.985, 4.92, 24.04], [8.988, 1.105, 22.525], [10.734, 2.518, 22.042], [5.487, 1.105, 22.528], [2.264, 8.26, 16.548], [8.111, 9.23, 19.457], [3.736, 7.763, 22.028], [1.988, 10.157, 24.046], [5.605, 1.133, 20.352], [8.991, 10.162, 24.046], [10.738, 5.236, 22.226], [7.238, 9.014, 23.618], [7.236, 10.49, 22.236], [1.989, 6.351, 22.508], [6.739, 6.532, 18.254], [8.977, 6.639, 20.3], [5.484, 10.161, 24.051], [9.441, 6.196, 17.56], [10.743, 7.764, 22.026], [3.738, 3.769, 23.626], [7.237, 3.772, 23.621], [8.985, 2.476, 23.997], [3.722, 2.974, 19.936], [10.736, 3.77, 23.624], [10.739, 10.49, 22.23], [5.535, 3.789, 19.962], [3.754, 7.644, 19.912], [5.716, 8.026, 16.968], [5.489, 2.474, 24.002], [6.869, 1.635, 18.085], [7.182, 7.496, 19.956], [1.988, 1.104, 22.524], [10.864, 3.086, 19.893], [6.034, 2.262, 15.197], [1.988, 7.715, 23.984], [1.976, 0.338, 18.791], [1.988, 4.914, 24.042], [10.68, 1.147, 16.239], [3.78, 6.964, 17.923], [2.053, 6.684, 20.34], [7.238, 5.237, 22.22], [8.99, 7.721, 23.979], [7.233, 2.516, 22.041], [3.739, 5.234, 22.228], [10.803, 6.505, 19.314], [8.988, 6.354, 22.506], [1.758, 8.529, 14.598], [5.489, 4.918, 24.042], [10.398, 10.472, 14.616], [3.737, 9.012, 23.616], [1.929, 1.444, 20.418], [5.29, 0.245, 18.608], [1.983, 2.471, 23.998], [5.413, 6.636, 20.475], [8.903, 1.147, 20.249], [1.467, 2.684, 15.61], [7.24, 7.767, 22.027], [1.045, 7.743, 18.0], [5.133, 10.485, 14.289], [9.071, 10.562, 17.282], [10.734, 9.792, 19.457], [2.124, 3.944, 20.371], [5.491, 7.72, 23.979], [1.526, 10.218, 16.85], [7.182, 2.746, 19.878], [3.738, 10.488, 22.232], [10.981, 1.821, 18.216], [7.577, 10.611, 14.892], [5.488, 6.353, 22.507], [6.077, 4.305, 15.347], [3.624, 5.473, 16.893], [3.304, 9.512, 19.37], [2.144, 5.984, 16.17], [10.647, 4.64, 16.349], [3.546, 4.285, 18.016], [3.567, 1.874, 14.061], [10.284, 5.013, 13.754], [3.683, 1.483, 18.371], [8.856, 2.136, 16.036], [6.524, 9.488, 13.676], [9.708, 7.537, 14.19], [5.752, 1.804, 12.5], [3.92, 4.028, 15.419], [8.902, 3.674, 19.93], [11.04, 4.691, 18.611], [9.239, 10.401, 19.09], [4.055, 9.031, 16.49], [0.7, 9.253, 12.381], [5.295, 9.207, 12.289], [5.176, 6.068, 16.044], [0.249, 8.947, 13.881], [7.601, 0.918, 16.387], [3.0, 10.041, 12.616], [7.903, 6.079, 16.966], [6.301, 8.143, 14.491]]}, "run_times": ["melt and quench of 2 cells with the learned potential PET-MAD, 64 runs (169 atoms): 3,159 to 12,857 s each on 4 vCPUs (AMD EPYC, Intel Xeon).", "r²SCAN relaxation, 128 runs (169 atoms): 112 to 1,063 s each on 16 vCPUs (AMD EPYC, Intel Xeon).", "HSE06 single point, 4 runs (169 atoms): 953 to 1,256 s each on 16 vCPUs (AMD EPYC, Intel Xeon)."]}